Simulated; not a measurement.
{"formula": "Tl2PbGeS4", "space_group": "P2_1/c", "property": "Bader charges", "method": {"name": "r²SCAN+rVV10, with Bader's analysis of the density", "program": "our DFT code", "known_error": "In our tests on over 100 crystals, our DFT code's and VASP's mean charges of an element differed by 0.01 e in the median, and by about 0.3 e at most, in perchlorates, where our DFT code's match a calculation with all the electrons."}, "notes": ["A Bader charge is not an oxidation state: in a salt it's usually smaller, and in an alloy it also counts how the atoms share the space.", "Our own script averages the atoms' charges, and gives any maximum of the density on a bond between two like atoms of a non-metal or metalloid to those atoms.", "The values leave out spin–orbit coupling.", "The remaining notes are on the crystal's structure and ground state.", "The gap in r²SCAN+rVV10 is typically 20 to 30% too narrow, by our tests.", "With spin–orbit coupling a gap in r²SCAN+rVV10 is usually too narrow, so it needn't be nearer the real one than the gap without."], "caution": "The crystal's structure or ground state is in some doubt; see the notes after the results.", "values": {"mean_charges_e": {"Tl": 0.62, "Pb": 1.08, "Ge": 1.4, "S": -0.93}, "mean_basin_volumes_Å3": {"Tl": 29.9, "Pb": 25.1, "Ge": 12.2, "S": 28.4}}, "structure": {"cell": {"a": 10.473, "b": 9.057, "c": 8.906, "beta": 94.06}, "sites": [["Tl", "4e", 0.0544, 0.1909, 0.0635], ["Tl", "4e", 0.2263, 0.6097, 0.9025], ["Pb", "4e", 0.4481, 0.1959, 0.1016], ["Ge", "4e", 0.26, 0.0267, 0.794], ["S", "4e", 0.0778, 0.534, 0.1758], ["S", "4e", 0.2665, 0.2262, 0.3188], ["S", "4e", 0.2939, 0.5616, 0.5255], ["S", "4e", 0.4228, 0.5325, 0.1596]], "relaxed_in": "r²SCAN+rVV10", "starting_structure": "a measured one from the Crystallography Open Database"}, "ground_state": {"method": "r²SCAN+rVV10", "program": "our DFT code", "energy_above_hull_meV_per_atom": 0, "magnetic_order": "none"}, "notes_on_the_results": {"notes": ["The remaining notes are on the crystal's structure and ground state.", "The ground state's band edges weren't searched for again with spin–orbit coupling, so its gap with that may be too wide."]}, "run_times": {"this_property": ["Our DFT code, r²SCAN+rVV10 single point with Bader charges (32 atoms, 54 k-points): 41 s on 16 vCPUs (AMD EPYC)."]}}